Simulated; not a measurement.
{"formula": "LiPu2Br6", "space_group": "P-31m", "property": "orbital make-up of the electronic states", "method": {"name": "r²SCAN+rVV10, with Löwdin's projections of the states", "program": "our DFT code", "known_error": "In our tests on 61 crystals, our DFT code and VASP agreed within 0.05 eV on a centre and 1 point on a share nine times in ten, but another choice of orbitals often changes a share by 10 to 60% of itself, and typically moves a centre by 0.1 eV, or by 0.3 for an early metal's d and 0.7 for a metal's p."}, "notes": ["Our DFT code projects the states on free atoms' orbitals, made orthogonal by Löwdin's method, and our own script averages over energy, so counts and shares are approximate.", "A shell's centre is the mean energy of the middle 80% of its filled states, over all its element's atoms, and its marks are the means around their 10% and 90% points. Its count includes its share of the bonds, so a formally empty shell has one too.", "Energies are from the Fermi level, and states are counted down to −12 eV, or −17 for Pu 6d and Br 4p. A shell may have gaps between its marks, so its centre is a mean and needn't be a level. Weight in a distant band can pull a mark far out, and the centre too.", "In reality the 5f states of Pu are much changed by spin–orbit coupling and by correlation, which are left out, so their figures are only a rough guide.", "Densities of states are of both spins, and are converged to about 5%, except beside narrow peaks and in dips. Those at the Fermi level are averaged over about 0.1 eV, so beside a steep edge they take in its tail.", "The rest of the states lies in shells that aren't named, such as most elements' outer s, or in no orbital, as between the atoms. Most metals' empty p shells aren't projected on, so their neighbours' counts and shares take in part of that weight.", "The d shell of Pu is wide enough to take in part of the neighbours' states, so its weight in the filled states and at the Fermi level can be too high.", "These states are calculated without spin–orbit coupling, which would split Br 4p.", "The remaining notes are on the crystal's structure and ground state.", "A partly filled 5f shell has several states in r²SCAN, and a calculation can end in one that is up to 0.1 eV per atom above the lowest, with another gap and another ranking of the magnetic orders. In our tests, r²SCAN's volumes for metals with moments on plutonium ran from 6% too small to 10% too large. In our tests, r²SCAN put plutonium's dihalides, Pu₂Cl₅ and Pu₂Br₅ 50 to 150 meV per atom below mixtures of the metal and the trihalide. That is doubtful, since a study of the phase diagram of Pu and PuCl₃ found no lower chloride (Los Alamos report LADC-5728).", "The ground state's moments on plutonium are the spins alone, without the orbital moments that spin–orbit coupling brings. The real moments on plutonium, and their order, may be quite different, and in many such metals they vanish.", "DFT can miss strong correlation in the 5f bands of plutonium, so the real states at the Fermi level may be quite different.", "Without a U, r²SCAN+rVV10 can turn an insulating oxide or halide with moments into a metal.", "r²SCAN+rVV10 can give a metal moments that are too large, or that the real one lacks, and can choose the wrong order."], "caution": "The crystal's structure or ground state is in some doubt; see the notes after the results.", "values": {"filled_shells": {"Pu 6d": {"electrons_per_atom": 1.6, "centre_eV": null, "lower_mark_eV": null, "upper_mark_eV": -4.1}, "Pu 5f": {"electrons_per_atom": 5.6, "centre_eV": -0.94, "lower_mark_eV": -2.0, "upper_mark_eV": -0.4}, "Br 4p": {"electrons_per_atom": 5.3, "centre_eV": -4.64, "lower_mark_eV": -5.6, "upper_mark_eV": -3.9}}, "states_at_the_fermi_level_per_eV_per_atom": 0.8, "mean_states_per_eV_per_atom_in_ranges_from_the_fermi_level": {"−1.5 to 0 eV": 0.82, "−0.3 to 0 eV": 0.37, "0 to 0.3 eV": 0.38, "0 to 1.5 eV": 0.34}, "shares_at_the_fermi_level_percent": {"Pu 5f": 94, "Br 4p": 3, "Pu 6d": 2, "the rest": 1}, "states_at_the_fermi_level_per_eV_per_atom_of_its_element": {"Pu 6d": 0.084, "Pu 5f": 3.37, "Br 4p": 0.038}}, "structure": {"cell": {"a": 7.312, "c": 6.232}, "sites": [["Li", "1a", 0, 0, 0], ["Pu", "2c", "1/3", "2/3", 0], ["Br", "6k", 0.319, 0, 0.2499]], "relaxed_in": "r²SCAN+rVV10", "starting_structure": "a calculated one from the Alexandria database"}, "ground_state": {"method": "r²SCAN+rVV10", "program": "our DFT code", "energy_above_hull_meV_per_atom": 37, "magnetic_order": "ferromagnetic", "kind_of_order_is_decided_in_this_method": false}, "notes_on_the_results": {"notes": ["Part of Pu 6d lies far down, among the s bands, which pull its lower mark down to −16.7 eV, and can pull its centre too, which comes out at −6.95 eV, so neither is given as a value.", "Within 1.5 eV of the Fermi level the density of states, per eV and atom and averaged over about 0.1 eV, is highest (1.92) at −0.60 eV. It stays above half of that from −0.72 to −0.53 eV. Within 1.5 eV of the Fermi level it is lowest (0.008) at +0.80 eV.", "The remaining notes are on the crystal's structure and ground state.", "The magnetic order is undecided, since the lowest states are too close to rank with confidence.", "A distortion to a lower symmetry strains the crystal by up to 0.4%, which is averaged out in the structure that is given."]}, "run_times": {"this_property": ["Our DFT code, r²SCAN+rVV10 single point with density of states (9 atoms, 6×6×6 k-mesh, 11×11×11 k-mesh for the density of states, spin-polarised): 2.1 min on 16 vCPUs (Intel Xeon)."]}}